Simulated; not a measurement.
{"formula": "NiCr2Te6", "space_group": "P-31m", "property": "magnetic moments under pressure", "method": {"name": "r²SCAN+rVV10, from cells of slightly less and more volume with the shape and atoms relaxed, at 0 K", "program": "dft", "known_error": "In our tests of r²SCAN on three strongly magnetic metals, the net moment's fall with pressure was within 12% of the measured one in two of them, but three times too small in YFe₂, and in 29 crystals whose d ln m/d ln V was 1 or more, another meta-GGA found no magnetic order in half, and typically differed by a factor of two in the rest."}, "notes": ["Its molecules, chains or layers are only weakly bound to one another, so the modulus, and any slope per GPa, is rough.", "The values leave out spin–orbit coupling.", "The remaining notes are on the crystal's structure and ground state.", "r²SCAN+rVV10 can give a metal moments that are too large, or that the real one lacks, and can choose the wrong order."], "structure": {"cell": {"a": 6.731, "c": 5.836}, "sites": [["Ni", "1a", 0, 0, 0], ["Cr", "2c", "1/3", "2/3", 0], ["Te", "6k", 0.3222, 0, 0.2447]], "relaxed_in": "r²SCAN+rVV10", "starting_structure": "a calculated one from the Alexandria database"}, "values": {"log_moment_slope_with_log_volume": 0.41, "hydrostatic_bulk_modulus_GPa": 33.4}, "ground_state": {"method": "r²SCAN+rVV10", "program": "dft", "energy_above_hull_meV_per_atom": 39, "magnetic_order": "antiferromagnetic"}, "notes_on_the_results": {"notes": ["With 2% less and more volume (steps of 0.02 in ln V), and the shape and atoms relaxed, in the same magnetic order, the pressure changes by +0.73 and −0.61 GPa, which is a bulk modulus of 33.4 GPa. Each 1% of volume changes a by 0.11% and c by 0.77%.", "The integral of the spin density's size, which is 0.90 μB per atom, changes by −0.87% when squeezed and by +0.78% when stretched, so d ln m/d ln V is 0.41."]}, "run_times": {"this_property": ["r²SCAN+rVV10 relaxation in a fixed cell, 7 runs (18 atoms, 320 k-points, spin-polarised): from 28 s (1 step) to 52 s (4 steps) on 16 vCPUs (AMD EPYC), summing to 4.5 min."]}}